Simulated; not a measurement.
{"formula": "ZnSnF4", "space_group": "C2/c", "property": "orbital make-up of the electronic states", "method": {"name": "r²SCAN, with Löwdin's projections of the states", "program": "our DFT code", "known_error": "In our tests on 61 crystals, our DFT code and VASP agreed within 0.05 eV on a centre and 1 point on a share nine times in ten, but another choice of orbitals often changes a share by 10 to 60% of itself, and typically moves a centre by 0.1 eV, or by 0.3 for an early metal's d and 0.7 for a metal's p."}, "notes": ["Our DFT code projects the states on free atoms' orbitals, made orthogonal by Löwdin's method, and our own script averages over energy, so counts and shares are approximate.", "A shell's centre is the mean energy of the middle 80% of its filled states, over all its element's atoms, and its marks are the means around their 10% and 90% points. Its count includes its share of the bonds, so a formally empty shell has one too.", "What a shell has below the lowest energy that is counted, as in the 2s bands of N, O and F, is left out, so its count can be short.", "In our tests against measurement (in arXiv:1505.05245 and arXiv:2007.11150), r²SCAN put the d states of Zn and Cd 1.6 to 3.2 eV too high.", "Energies are from the valence-band top, and states are counted down to −12 eV, or −17 for Zn 3d and Sn 5s. A shell may have gaps between its marks, so its centre is a mean and needn't be a level. Weight in a distant band can pull a mark far out, and the centre too.", "The shares of the highest filled and the lowest empty state are means over any states that are degenerate with them. Those within 0.3 eV can differ, since a flatter band nearby can outweigh that state.", "The rest of the states lies in shells that aren't named, such as most elements' outer s, or in no orbital, as between the atoms. Most metals' empty p shells aren't projected on, so their neighbours' counts and shares take in part of that weight.", "These states are calculated without spin–orbit coupling, which would split Sn 5p.", "The remaining notes are on the crystal's structure and ground state.", "The gap of a halide in r²SCAN is typically 25 to 35% too narrow, by our tests."], "caution": "The crystal's structure or ground state is in some doubt; see the notes after the results.", "values": {"filled_shells": {"Zn 3d": {"electrons_per_atom": 10.0, "centre_eV": -4.15, "lower_mark_eV": -5.7, "upper_mark_eV": -2.0}, "Sn 5s": {"electrons_per_atom": 1.8, "centre_eV": -3.29, "lower_mark_eV": -7.1, "upper_mark_eV": -0.2}, "Sn 5p": {"electrons_per_atom": 0.7, "centre_eV": -3.81, "lower_mark_eV": -5.8, "upper_mark_eV": -0.5}, "F 2p": {"electrons_per_atom": 5.7, "centre_eV": -3.87, "lower_mark_eV": -5.9, "upper_mark_eV": -2.0}}, "shares_within_0.3_eV_of_the_valence_band_top_percent": {"Sn 5s": 45, "F 2p": 41, "Sn 5p": 10, "Zn 3d": 3, "the rest": 1}, "shares_within_0.3_eV_of_the_conduction_band_bottom_percent": {"Sn 5p": 86, "F 2p": 7, "Sn 5s": 1, "the rest": 6}, "shares_of_the_highest_filled_state_percent": {"Sn 5s": 48, "F 2p": 39, "Sn 5p": 9, "Zn 3d": 2, "the rest": 1}, "shares_of_the_lowest_empty_state_percent": {"Sn 5p": 86, "F 2p": 7, "the rest": 7}}, "structure": {"cell": {"a": 7.709, "b": 11.622, "c": 5.564, "beta": 124.48}, "sites": [["Zn", "4e", 0, 0.0474, 0.25], ["Sn", "4e", 0, 0.3399, 0.25], ["F", "8f", 0.1766, 0.0557, 0.6868], ["F", "8f", 0.1743, 0.1914, 0.2585]], "relaxed_in": "r²SCAN", "starting_structure": "a calculated one from the Alexandria database"}, "ground_state": {"method": "r²SCAN", "program": "our DFT code", "energy_above_hull_meV_per_atom": 112, "magnetic_order": "none"}, "notes_on_the_results": {"notes": ["The remaining notes are on the crystal's structure and ground state.", "Another structure of this formula, one from Alexandria in space group P-1, lies 93 meV per atom below the crystal."]}, "run_times": {"this_property": ["Our DFT code, r²SCAN single point with density of states (12 atoms, 5×5×5 k-mesh, 11×11×11 k-mesh for the density of states): 44 s on 16 vCPUs (Intel Xeon)."]}}